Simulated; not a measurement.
{"formula": "HoV6Sn6", "space_group": "P6/mmm", "property": "orbital make-up of the electronic states", "method": {"name": "r²SCAN, with Löwdin's projections of the states", "program": "our DFT code", "known_error": "In our tests on 61 crystals, our DFT code and VASP agreed within 0.05 eV on a centre and 1 point on a share nine times in ten, but another choice of orbitals often changes a share by 10 to 60% of itself, and typically moves a centre by 0.1 eV, or by 0.3 for an early metal's d and 0.7 for a metal's p."}, "notes": ["Our DFT code projects the states on free atoms' orbitals, made orthogonal by Löwdin's method, and our own script averages over energy, so counts and shares are approximate.", "A shell's centre is the mean energy of the middle 80% of its filled states, over all its element's atoms, and its marks are the means around their 10% and 90% points. Its count includes its share of the bonds, so a formally empty shell has one too.", "Energies are from the Fermi level, and states are counted down to −17 eV. A shell may have gaps between its marks, so its centre is a mean and needn't be a level. Weight in a distant band can pull a mark far out, and the centre too.", "Densities of states are of both spins, and are converged to about 5%, except beside narrow peaks and in dips. Those at the Fermi level are averaged over about 0.1 eV, so beside a steep edge they take in its tail.", "The rest of the states lies in shells that aren't named, such as most elements' outer s, or in no orbital, as between the atoms. Most metals' empty p shells aren't projected on, so their neighbours' counts and shares take in part of that weight.", "The d shell of Ho is wide enough to take in part of the neighbours' states, so its weight in the filled states and at the Fermi level can be too high.", "These states are calculated without spin–orbit coupling, which would split Sn 5p.", "The remaining notes are on the crystal's structure and ground state.", "Ho is calculated as trivalent, with its 4f electrons held in the core, so their moment and levels are left out. Its PAW file is pslibrary's, regenerated with an added f projector that was set by agreement with VASP.", "r²SCAN puts grey tin, the reference for Sn, about 0.1 eV per atom too far below white tin, the metal (against the real difference in Mehl et al., arXiv:2010.07168). So a metal's formation energy can be about 0.1 eV too high for each Sn atom, as our fit to measured intermetallics also finds, with a wide scatter. That changes its energy above the hull only where elemental Sn is a competing phase.", "The ground state's values with spin–orbit coupling are our DFT code's without it, plus the changes that VASP finds in r²SCAN, since our DFT code can't add it with our PAW files that hold 4f electrons in the core."], "values": {"filled_shells": {"Ho 5d": {"electrons_per_atom": 2.5, "centre_eV": -2.34, "lower_mark_eV": -7.3, "upper_mark_eV": -0.5}, "V 3d": {"electrons_per_atom": 4.0, "centre_eV": -1.41, "lower_mark_eV": -3.7, "upper_mark_eV": -0.4}, "Sn 5s": {"electrons_per_atom": 1.4, "centre_eV": -7.67, "lower_mark_eV": -10.0, "upper_mark_eV": -3.7}, "Sn 5p": {"electrons_per_atom": 2.9, "centre_eV": -2.99, "lower_mark_eV": -6.7, "upper_mark_eV": -1.0}}, "states_at_the_fermi_level_per_eV_per_atom": 0.3, "mean_states_per_eV_per_atom_in_ranges_from_the_fermi_level": {"−1.5 to 0 eV": 1.06, "−0.3 to 0 eV": 0.53, "0 to 0.3 eV": 0.39, "0 to 1.5 eV": 0.82}, "shares_at_the_fermi_level_percent": {"V 3d": 78, "Sn 5p": 13, "Ho 5d": 4, "Sn 5s": 1, "the rest": 4}, "states_at_the_fermi_level_per_eV_per_atom_of_its_element": {"Ho 5d": 0.14, "V 3d": 0.51, "Sn 5s": 0.01, "Sn 5p": 0.088}}, "structure": {"cell": {"a": 5.469, "c": 9.212}, "sites": [["Ho", "1a", 0, 0, 0], ["V", "6i", 0.5, 0, 0.2484], ["Sn", "2c", "1/3", "2/3", 0], ["Sn", "2d", "1/3", "2/3", 0.5], ["Sn", "2e", 0, 0, 0.3286]], "relaxed_in": "r²SCAN", "starting_structure": "a calculated one from the Open Quantum Materials Database"}, "ground_state": {"method": "r²SCAN", "program": "our DFT code", "energy_above_hull_meV_per_atom": 2, "magnetic_order_without_4f_moments": "none"}, "notes_on_the_results": {"notes": ["Within 1.5 eV of the Fermi level the density of states, per eV and atom and averaged over about 0.1 eV, is highest (1.88) at the upper end of that range. Within 1.5 eV of the Fermi level it is lowest (0.27) at +0.05 eV."]}, "run_times": {"this_property": ["Our DFT code, r²SCAN single point with density of states (13 atoms, 256 k-points, 1,372-point k-mesh for the density of states): 22 s on 16 vCPUs (AMD EPYC)."]}}